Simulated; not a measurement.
{"property": "binding of a point defect to a dislocation", "host": "BAs", "host_structure": "zinc-blende", "dislocation": "90° Shockley partial", "burgers_vector": "1/6⟨112⟩, 1.95 Å long", "line": "⟨110⟩", "glide_plane": "{111}", "core": "As core", "form": "glide set, with the double-period reconstruction", "defect": "Ge in place of B", "series": ["Substitutes for B, and its vacancy, at the 90° Shockley partial (As core; double period) in BAs, by defect", "Ge in place of B at the dislocations of BAs, by dislocation"], "definition": "The defect's energy in the perfect crystal less that at its best place found at the core, each over the same cell without it, so that a positive value means attraction. The defect is defined by the atoms added and removed, and may take any shape. The main value has the Fermi level 15% of the way up each method's own gap, which is about as near to the middle as the clean cores stay neutral in both r²SCAN and HSE06, and on each side the charge that HSE06 makes stable there, among those found. The cores' own bands keep their filling.", "cell": "A periodic cell of 576 atoms, 13.5 Å long along the line, has two straight dislocations of opposite sign, joined by a ribbon of intrinsic stacking fault. Each lies 17 Å from the nearest other, and the cell was strained to cancel its mean stress, except along the line. The two cores are chemically unlike, and can carry opposite charges, which shifts each one's electrostatic potential. One dislocation takes the defect.", "method": "Plane-wave PAW DFT in our DFT code, at 0 K, with no vibrations or spin–orbit coupling. Every run has a cutoff of 330 eV (the middle of its fade, and below the program's default for many elements), with our DFT code's larger frozen core for As, and Gaussian smearing of 0.01 eV. r²SCAN relaxed the structures, at its own lattice. The values in HSE06 and a dielectric-dependent r²SCAN hybrid (10.7% exact exchange, which is 1/ε∞ in r²SCAN) are single points on those. Each supercell's energy follows our DFT code's search for lower electronic states, magnetic ones included. The reference is a perfect supercell of 576 atoms with the same length along the line. Forces are under 0.02 eV/Å, at the k-point (¼, ¼, ¼). Charged cells have Kumagai and Oba's correction, with r²SCAN's static permittivity (a mean of 9.4), and the two cells are aligned by the potential at the atoms farthest from the cores. A charge counts only where our own test finds its carriers bound to the defect, and not spread through the cell or along a core. A carrier that only a hybrid's own relaxation would trap is missed.", "search": "At the core the learned potential PET-MAD made 65 relaxations, from unlike sites and from random leaps. At each charge of the main search another learned potential relaxed 45 starts. DFT relaxed 41 structures: the lowest of those and some sites picked for their strain or bonding, and at other charges its own lowest and some with a bond opened, and some in or beside the form in which the clean core traps a pair of carriers. The perfect crystal was searched likewise, with 3 in DFT.", "known_errors": "This kind of calculation missed its small check against measurements. In Si, r²SCAN binds neutral O 44% and neutral B 90% more strongly than measured, and neutral Au 53% more weakly, though measurements average over sites. A weaker check of sites, mostly against images of nitride alloys, passed with 9 of 10: in eight cases in GaN, AlN and diamond (four from one experiment) r²SCAN puts the solute on the observed side of the core, as its size alone would, and in GaN it picks the dislocation that gathers more Al, but not the one that gathers more Mg. Binding energies in other hosts, and the charge levels, are unchecked. In 15 repeats, a cell with 1.8 times the atoms changed r²SCAN's binding by 0.025 eV (3%) on average, and by up to 0.08 eV (20%) for a charged dopant in GaAs. In 5, a longer line changed it by 0.016 eV (1%) on average. In 29 random cases, two searches from different seeds, one twice as wide and neither with exchanges of atoms, gave main values within 0.05 eV in 25. For a vacancy and an interstitial in SiC they differed by 0.6 and 0.7 eV (19 and 66%). In 6 cases the energy at some charge differed by over 0.1 eV, so the other charges and the levels are less sure. On 67 bindings in 14 semiconductors, r²SCAN in VASP differed by 0.024 eV (2%) on average, and at most by 0.18 eV (43%), for Cu in InP. That leaves out five in which VASP ended in another spin state, and those in which it gave no value. In 58 tests of r²SCAN, PBEsol and RPBE on small cells, these settings gave forces within 0.5% of those at 600 eV with the default cores.", "doubts": ["A charged defect's binding here includes the electrostatic potential of a charged line, which depends on the distance to the other core, and in a real crystal on its screening.", "Some of these results are doubtful; see the notes after them."], "charge": {"at_the_core": -1, "in_the_perfect_crystal": 1}, "binding_energy_eV": {"r²SCAN": 1.36, "HSE06": 0.77, "dielectric-dependent r²SCAN hybrid": 0.91}, "agreement": "All find attraction. They span 0.59 eV, or 58% of their mean size.", "by_charge": {"+1": {"r²SCAN at the core": "4 As at 2.35–2.44 Å, 0.0 μB, and metastable, as freeing carriers to a band gains 0.23 eV", "r²SCAN in the perfect crystal": "4 As at 2.32 Å, 0.0 μB"}, "0": {"r²SCAN at the core": "4 As at 2.36–2.44 Å, 1.0 μB, and metastable, as freeing carriers to a band gains 0.43 eV", "r²SCAN in the perfect crystal": "leaves electrons in a band"}, "−1": {"r²SCAN at the core": "4 As at 2.36–2.44 Å, 0.0 μB", "r²SCAN in the perfect crystal": "leaves electrons in a band"}, "−2": {"r²SCAN at the core": "4 As at 2.31–2.36 Å, 1.0 μB, but not stable while the clean core is neutral, so the core itself may hold these carriers", "r²SCAN in the perfect crystal": "not calculated"}, "−3": {"r²SCAN at the core": "leaves electrons in a band", "r²SCAN in the perfect crystal": "not calculated"}}, "charge_levels": {"about": "Transitions between the charges that count, in eV above the perfect crystal's valence edge, so with no shallow, hydrogen-like ones. HSE06 has only the charges that r²SCAN makes stable, or nearly so, in or near its gap, at the core or in the crystal. The core's are given only within the window in which the clean core stays neutral, as judged by the clean array's bands and by opening a bond to trap two carriers. Here it's narrowed by a deeper trap, which separate runs found by relaxing a guest's charged form without the guest.", "r²SCAN": {"crystal's_gap": 1.4, "in_the_perfect_crystal": "none found", "window": [0.11, 0.23], "at_the_core": "none found", "binding_eV_with_the_Fermi_level_at_the_window's_ends": [1.16, 1.4]}, "HSE06": {"crystal's_gap": 1.84, "in_the_perfect_crystal": "none found", "window": [0.13, 0.6], "at_the_core": {"+1/−1": 0.24}, "binding_eV_with_the_Fermi_level_at_the_window's_ends": [0.69, 1.41]}}, "by_place": {"about": "r²SCAN's binding at each unlike place that it relaxed, with the charge +1 there and in the perfect crystal. It leaves out 2 where the defect didn't hold that charge or the other dislocation changed, which may be lower.", "columns": ["x from the core's middle (Å)", "y", "the clean site's volume (% over the crystal's)", "nearest atoms", "binding (eV)"], "rows": [[2.2, 2.6, 9.9, "4 As at 2.35–2.44 Å", 0.71], [-0.8, 2.7, 7.4, "4 As at 2.32–2.42 Å", 0.57], [-0.8, 2.7, 7.6, "4 As at 2.35–2.40 Å", 0.48], [9.1, 8.4, 0.3, "4 As at 2.32 Å", 0.05, "between the dislocations"], [-0.4, 0.0, 1.2, "4 As at 2.30–2.35 Å", -0.3], [-2.6, -2.8, -4.3, "4 As at 2.29–2.31 Å", -0.8]]}, "structures_in_r²SCAN": {"about": "Of the main states. Atoms are given in Å from the guest, with z along the line, and at the core y normal to {111}. The crystal's nearest neighbours are 2.07 Å apart. A Löwdin charge depends on its basis, and suits only a comparison of the two places.", "clean_core": {"period_ang": 6.77, "in_6.77_ang_of_line": {"rings_of_3_4_5_or_7_atoms": {"5": 4, "7": 8}, "atoms_without_their_four_usual_neighbours": {"As bonded to 1 As and 3 B": 4}}, "shortest_and_longest_bonds_ang": {"B–As": [2.02, 2.24], "As–As": [2.54, 2.55]}, "least_and_greatest_bond_angle_deg": [94, 134]}, "at_the_core": {"ang_from_the_core's_middle": 3.4, "side": "away from the extra half-plane (stretched)", "clean_site's_Voronoi_volume_percent_over_the_crystal's": 9.9, "clean_site's_neighbours": {"As": 4}, "electron's_potential_energy_at_the_clean_site_over_the_far_atoms'_eV": -0.93, "nearest_atoms": "4 As at 2.36–2.44 Å", "ang_off_its_site": 0.14, "host_atoms_that_moved_over_0.3_bonds": 4, "Lowdin_charge_e": 0.11, "moment_added_to_the_cell_muB": 0.0, "charge_correction_eV": 0.08, "atoms": ["Ge 0.00 0.00 0.00", "As 1.33 -0.58 -1.87", "As 1.31 -0.64 1.87", "As 0.02 2.41 -0.02", "As -2.35 -0.66 -0.04", "B 0.06 0.05 3.41", "As 0.72 -3.37 0.08", "B 0.18 0.20 -3.45", "B 1.59 -2.63 -1.67", "B -3.05 0.12 -1.80", "B -3.13 0.17 1.69", "B -0.99 2.98 1.70", "B -0.97 2.99 -1.75", "B 1.65 -2.68 1.76", "B 3.19 0.22 1.70", "B 2.05 3.01 -0.02", "B 3.21 0.24 -1.71"]}, "in_the_perfect_crystal": {"nearest_atoms": "4 As at 2.32 Å", "ang_off_its_site": 0.0, "host_atoms_that_moved_over_0.3_bonds": 0, "Lowdin_charge_e": 0.14, "moment_added_to_the_cell_muB": 0.0, "charge_correction_eV": 0.09, "atoms": ["Ge 0.00 0.00 0.00", "As 1.10 -0.77 1.89", "As 1.10 -0.77 -1.89", "As -2.18 -0.77 0.00", "As 0.00 2.32 0.00", "B 0.00 0.00 3.44", "B 0.00 0.00 -3.44", "B -2.98 0.00 -1.73", "B -2.98 0.00 1.73", "B -1.00 2.81 -1.73", "B -1.00 2.81 1.73", "B -1.99 -2.82 0.00", "B 2.00 2.81 0.00", "B 2.99 0.00 -1.72", "B 2.99 0.00 1.72", "B 1.00 -2.82 -1.72", "B 1.00 -2.82 1.72"]}}, "notes_on_the_results": {"doubts": ["With the guest replaced by B again, with or without one displaced atom put back on its site, the dislocation relaxed up to 0.07 eV below the clean cell in r²SCAN. In every method such a fall is taken off the binding of each state whose core has changed in that way, which for the main one is 0.07 eV in r²SCAN, 0.07 eV in HSE06 and 0.07 eV in the dielectric-dependent r²SCAN hybrid. A state that is only about halfway there is unsure by the whole fall, and a level includes any difference between its two charges' falls.", "Atoms over two bonds from the defect moved by up to 1.4 Å, so the core has shifted or been rebuilt, and the value holds for one defect in each 14 Å of line."]}, "run_times": ["r²SCAN relaxation of the host alone in the dipole's cell, with a search for lower electronic states, in our DFT code (576 atoms): 20 s on one H100.", "a search of a defect's sites and shapes, with the learned potential PET-MAD, 2 runs (576 atoms): 325 to 371 s each on 16 vCPUs (AMD EPYC).", "r²SCAN relaxation of the defect in the dipole's cell, with a search for lower electronic states, in our DFT code, 41 runs (576 atoms): 21 to 59 s each on one H100.", "relaxations with a learned potential, and not DFT, 8 runs (576 atoms): 3 to 14 s each on one shared H100.", "r²SCAN relaxation of the host after the guest has left, in the dipole's cell, with a search for lower electronic states, in our DFT code, 4 runs (576 atoms): 23 to 29 s each on one H100.", "HSE06 single point of the defect in the dipole's cell, with a search for lower electronic states, in our DFT code, 3 runs (576 atoms): 40 to 42 s each on one H100.", "HSE06 single point of the host alone in the dipole's cell, with a search for lower electronic states, in our DFT code (576 atoms): 34 s on one H100.", "HSE06 single point of the host after the guest has left, in the dipole's cell, with a search for lower electronic states, in our DFT code (576 atoms): 35 s on one H100.", "r²SCAN relaxation of carriers that the clean core traps, in the dipole's cell, with a search for lower electronic states, in our DFT code, 2 runs (576 atoms): 22 s each on one H100.", "HSE06 single point of carriers that the clean core traps, in the dipole's cell, with a search for lower electronic states, in our DFT code (576 atoms): 34 s on one H100.", "dielectric-dependent r²SCAN hybrid single point of the defect in the dipole's cell, with a search for lower electronic states, in our DFT code (576 atoms): 44 s on one H100.", "dielectric-dependent r²SCAN hybrid single point of the host alone in the dipole's cell, with a search for lower electronic states, in our DFT code (576 atoms): 42 s on one H100.", "dielectric-dependent r²SCAN hybrid single point of the host after the guest has left, in the dipole's cell, with a search for lower electronic states, in our DFT code (576 atoms): 46 s on one H100.", "r²SCAN relaxation of the host alone in the perfect supercell, with a search for lower electronic states, in our DFT code (576 atoms): 20 s on one H100.", "r²SCAN relaxation of the defect in the perfect supercell, with a search for lower electronic states, in our DFT code, 3 runs (576 atoms): 20 to 48 s each on one H100.", "HSE06 single point of the defect in the perfect supercell, with a search for lower electronic states, in our DFT code (576 atoms): 36 s on one H100.", "HSE06 single point of the host alone in the perfect supercell, with a search for lower electronic states, in our DFT code (576 atoms): 38 s on one H100.", "dielectric-dependent r²SCAN hybrid single point of the defect in the perfect supercell, with a search for lower electronic states, in our DFT code (576 atoms): 46 s on one H100.", "dielectric-dependent r²SCAN hybrid single point of the host alone in the perfect supercell, with a search for lower electronic states, in our DFT code (576 atoms): 47 s on one H100."]}